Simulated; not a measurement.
{"formula": "CsYMnTe3", "space_group": "Cmcm", "property": "electric field gradients and quadrupole couplings", "method": {"name": "r²SCAN+rVV10", "program": "dft", "known_error": "In our tests on 74 crystals, none a known magnet or with a U, 83 quadrupole couplings lay typically 10% from the measured ones, but small ones can be far off, and in four salts with nearly degenerate d orbitals Fe's Mössbauer splittings were mostly 1.6 to 3 times too large."}, "notes": ["The gradients are for atoms at rest. Vzz is the tensor's principal value of largest size. A coupling is the size of eQVzz/h, for the isotope's tabulated quadrupole moment Q (Stone, IAEA, INDC(NDS)-0833, 2021). A site's number counts its element's sites in the structure's order.", "Spin–orbit coupling is left out, which can move the gradients at and beside Te. In our tests it moved some heavy elements' by next to nothing, and Bi's in Bi₂Se₃ by over half.", "The gradients are those of the magnetic state, whose order, uneven filling of the orbitals or slight distortion can give a site a gradient or an asymmetry that the structure's symmetry forbids. Where it makes a site's atoms differ, the largest is given. An NQR line leaves out the hyperfine field of that order, which would split it.", "The remaining notes are on the crystal's structure and ground state.", "Without a U, the gap in r²SCAN+rVV10 of a compound with moments on an open d shell can be several times too narrow.", "With spin–orbit coupling a gap in r²SCAN+rVV10 is usually too narrow, so it needn't be nearer the real one than the gap without.", "r²SCAN+rVV10 can choose the wrong magnetic order, or give one to a crystal that really has none."], "caution": "The crystal's structure or ground state is in some doubt; see the notes after the results.", "values": {"sites": {"Cs": {"Vzz_1e21_V_per_m2": 3.64, "asymmetry": 0.36, "isotope": "133Cs", "quadrupole_coupling_size_MHz": 0.302, "highest_NQR_line_MHz": 0.064}, "Y": {"Vzz_1e21_V_per_m2": 2.6, "asymmetry": 0.02}, "Mn": {"Vzz_1e21_V_per_m2": -2.39, "asymmetry": 0.15, "Vzz_axis": "along c", "isotope": "55Mn", "quadrupole_coupling_size_MHz": 19.0, "highest_NQR_line_MHz": 5.69}, "Te1": {"Vzz_1e21_V_per_m2": 6.19, "asymmetry": 0.22}, "Te2": {"Vzz_1e21_V_per_m2": 8.43, "asymmetry": 0.19}}}, "structure": {"cell": {"a": 4.428, "b": 16.717, "c": 11.709}, "sites": [["Cs", "4c", 0, 0.2564, 0.25], ["Y", "4a", 0, 0, 0], ["Mn", "4c", 0, 0.5398, 0.25], ["Te", "4c", 0, 0.9417, 0.25], ["Te", "8f", 0, 0.3762, 0.5539]], "relaxed_in": "r²SCAN+rVV10", "starting_structure": "a calculated one, made by putting other elements into a structure from the Materials Project or the Crystallography Open Database and relaxing it with the learned potential PET-OMat"}, "ground_state": {"method": "r²SCAN+rVV10", "program": "dft", "energy_above_hull_meV_per_atom": 0, "magnetic_order": "antiferromagnetic"}, "notes_on_the_results": {"notes": ["By Löwdin's projections, Mn's d orbitals hold 5.40 electrons, and dxy + dx²−y² − (dxz + dyz)/2 − dz² is −0.03, with z along the axis of Vzz. These counts move charge from anions to cations, so they compare only between sites with like neighbours, and to about 0.03 electron. A positive imbalance makes Vzz more positive, but uneven p orbitals, which aren't counted, often outweigh it.", "The remaining notes are on the crystal's structure and ground state.", "The ground state's band edges weren't searched for again with spin–orbit coupling, so its gap with that may be too wide."]}, "run_times": {"this_property": ["r²SCAN+rVV10 single point with electric field gradients (24 atoms, 48 k-points, spin-polarised): 74 s on 16 vCPUs (AMD EPYC).", "r²SCAN+rVV10 single point (24 atoms, 48 k-points, spin-polarised): 84 s on 16 vCPUs (AMD EPYC).", "Together these used 42 vCPU-minutes."]}}